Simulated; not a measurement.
{"formula": "TiO2", "space_group": "Pbcn", "property": "point defect", "of": {"defect": "Ga on Ti's site"}, "method": {"name": "r²SCAN supercell at one k-point, searched from several starting structures in PBEsol, corrected for its size, and set against HSE06's band edges", "program": "VASP 6.6.1, with our DFT code for the band edges and the permittivity, and pydefect 0.10.1 for the correction", "known_error": "Twenty-four acceptors' levels were 0.26 eV from measured ones on average, and mostly too deep, and localised holes were up to 0.8 eV too deep; formation energies were 0.5 eV off for Schottky and Frenkel pairs, nearly all in halides, and a like calculation of neutral oxygen vacancies was 0.8 eV off."}, "notes": ["Charges from +1 to −1 were calculated, in a supercell of 96 atoms whose images lie 10.6 Å apart. There, at one mean-value k-point, away from Γ, VASP relaxed nine defect structures with PBEsol, and then, with r²SCAN, the best at each charge that the defect held. A relaxation stops, often at its first step in the second functional, once it is predicted to gain under 4 meV more in the first or 8 meV in the second, and that gain is counted. One that runs out of steps may have up to 50 meV left. The size correction (after Kumagai and Oba) uses a static permittivity of 31 to 88 by axis.", "The remaining notes are on the crystal's structure and ground state.", "A real form can lie above another if it is made at high pressure or temperature. DFT can also misrank two forms, as r²SCAN puts rutile above anatase, and hcp Co above bcc.", "In a wide-gap oxide of Ti, V, Nb, Ta, Mo or W, the gap in r²SCAN is typically 0 to 15% below the measured edge of absorption, by our tests."], "caution": "Some of these results are doubtful; see the notes after them.", "structure": {"cell": {"a": 4.545, "b": 5.513, "c": 4.894}, "sites": [["Ti", "4c", 0, 0.1757, 0.25], ["O", "8d", 0.2289, 0.1182, 0.5808]], "relaxed_in": "r²SCAN", "starting_structure": "a measured one from the Crystallography Open Database"}, "values": {"host_band_gap_eV": 4.19, "stable_charges": [1, 0, -1], "transition_levels": [{"charges": "+1/0", "above_valence_band_eV": null, "below_conduction_band_eV": null}, {"charges": "0/-1", "above_valence_band_eV": 0.61, "below_conduction_band_eV": 3.59, "kind": "hole localised at the defect"}], "formation_energy_with_fermi_level_at_valence_band_top_eV": {"+1": 1.76, "0": 1.94, "-1": 2.54}, "formation_energy_with_fermi_level_in_mid_gap_eV": 0.45, "growth_for_these_energies": {"favours_the_defect": "most", "chemical_potentials_from_elements_at_0_K_eV": {"Ga": -3.57, "Ti": -7.76}, "in_equilibrium_with": ["O₂ gas at 1000 K and 1 bar", "solid Ga₂O₃ from the Materials Project"]}, "unpaired_electrons": {"+1": 0, "0": 1, "-1": 0}, "capture_of_a_carrier": {"charge_before": 0, "captures": "electron", "zero_phonon_line_eV": 3.59, "relaxation_energy_eV": 1.01, "mean_phonon_energy_meV": 60, "huang_rhys_factor": 16.8, "classical_barrier_to_nonradiative_capture_eV": 1.65, "emission_peak_if_radiative_eV": 2.58, "emission_width_at_300_K_eV": 0.64}}, "ground_state": {"method": "r²SCAN", "program": "our DFT code", "energy_above_hull_meV_per_atom": 8, "magnetic_order": "none"}, "notes_on_the_results": {"notes": ["Aligned by the mean electrostatic potential, HSE06's valence-band top lies 0.61 eV below r²SCAN's, and its conduction-band bottom 0.56 eV above r²SCAN's, whose gap is 3.02 eV with the supercell's settings. Unless it is said below, a deep level stays put while those edges move, so its depth changes by that edge's shift.", "The level (+1/0) isn't settled, since if the localised hole comes out too deep, it comes out too near the valence band. The crossing (+1/−1) doesn't depend on that, and lies 0.39 eV above the valence-band top. At the level (0/−1) the hole is localised on a single O (one with 1 Ga and 2 Ti neighbours). Its energy is taken from the orbital that it empties, in the distorted cell with that orbital filled, since r²SCAN would spread it out, and moves with the valence-band top from r²SCAN to HSE06.", "At a charge of −1, it has 6 O at 1.94 to 2.05 Å, where Ti had 6 O at 1.87 to 2.10 Å. At a charge of +1, it has 6 O at 1.86 to 2.11 Å, where Ti had 6 O at 1.87 to 2.10 Å, and lies 0.3 Å off the site, and one O atom has moved 0.9 Å off its site, and two O have formed a bond of 1.53 Å. At a charge of 0 the defect has the localised hole. 68% of its orbital is on one O, with 7% on another O nearby. The first O's 2 bonds to Ti, of 1.89 to 2.01 Å, lengthen by between 0.12 and 0.20 Å, and its bond to Ga, of 1.94 Å, lengthens by 0.03 Å.", "At a charge of 0 the defect can capture an electron from the conduction-band bottom, which frees 3.59 eV. The atoms then move, by 1.8 amu^½ Å in mass-weighted distance, and give 1.01 eV to phonons, so the emission peaks at 2.58 eV. Of that relaxation, 0.26 eV is the correction for the cell's size, mostly for the ions' polarisation beyond it. The motion and its forces are only those within the cell. By the forces that set off that motion, the phonons' mean energy is 60 meV, and so the Huang–Rhys factor is 17. That makes the band 0.58 eV wide at half its height in the cold, and 0.64 eV at 300 K. The two states' parabolas cross 1.7 eV up, which is the classical barrier to capture without light. Any error in HSE06's gap passes into these energies. Stiff modes rule the phonons' mean energy, so the Huang–Rhys factor is a lower bound. The electron is taken from its band's edge, though by this method it first traps itself in this crystal, by 0.24 eV, which would lower the zero-phonon line by as much. In our tests in GaN, this method's emission peaks were 0.15 to 0.9 eV too low.", "By this method a hole also traps itself in the perfect crystal, by 0.31 eV, so no more than the rest of its depth binds it to the defect.", "These numbers aren't settled, and are only for information. Counted from the valence-band top, the runs put the level (+1/0) at 0.18 eV.", "O₂ is taken as no richer than at 1000 K and 1 bar, and all else is at 0 K. With the Fermi level less than 1.65 eV below the conduction-band bottom its energy is below zero, so it would form until it had pushed the Fermi level back.", "The charge 0 is stable by only 0.21 eV, which is within this method's error, so it may not be stable at all. This Ga has no valence electron left to give once the defect's charge is −1, so at +1 the further holes are on the host's atoms. Only the nearest neighbours are listed, so longer bonds may be left out. In such a compound of Ti, HSE06's gap may be too wide as well as too narrow, and the levels' depths err with it. The edges' error also passes into the formation energies of charged states, and of those with a shallow or localised carrier.", "The remaining notes are on the crystal's structure and ground state.", "The crystal lies 8 meV per atom above another structure of this formula, a measured one (COD 7206075) in space group I4_1/amd."]}, "run_times": {"this_property": ["Our DFT code, r²SCAN single point (12 atoms, 72 k-points): 7 s on 4 vCPUs (AMD EPYC).", "Our DFT code, HSE06 single point with band energies (12 atoms, 54 k-points, bands at 4 k-points): 35 s on 16 vCPUs (AMD EPYC).", "Our DFT code, r²SCAN single point with band energies (12 atoms, 192 k-points, bands at 4 k-points): 8 s on 4 vCPUs (AMD EPYC).", "Our DFT code, r²SCAN DFPT Γ-point phonons, permittivity and Born charges with their ground state (12 atoms, 72 k-points, further k-points of its own for the field's response): 19 s on 16 vCPUs (AMD EPYC).", "pydefect, finite-size charge corrections, 16 runs: 2 to 5 s each on 4 vCPUs (AMD EPYC), summing to 45 s.", "Its runs, timed or not, include those on the perfect crystal, and any on an element, but not those behind its hull of competing phases."]}}